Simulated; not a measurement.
{"formula": "KNa7Pb2O7", "space_group": "P2_1/c", "property": "orbital make-up of the electronic states", "method": {"name": "r²SCAN, with Löwdin's projections of the states", "program": "our DFT code", "known_error": "In our tests on 61 crystals, our DFT code and VASP agreed within 0.05 eV on a centre and 1 point on a share nine times in ten, but another choice of orbitals often changes a share by 10 to 60% of itself, and typically moves a centre by 0.1 eV, or by 0.3 for an early metal's d and 0.7 for a metal's p."}, "notes": ["Our DFT code projects the states on free atoms' orbitals, made orthogonal by Löwdin's method, and our own script averages over energy, so counts and shares are approximate.", "A shell's centre is the mean energy of the middle 80% of its filled states, over all its element's atoms, and its marks are the means around their 10% and 90% points. Its count includes its share of the bonds, so a formally empty shell has one too.", "What a shell has below the lowest energy that is counted, as in the 2s bands of N, O and F, is left out, so its count can be short.", "Energies are from the valence-band top, and states are counted down to −12 eV, or −17 for K 3p and Pb 6s. A shell may have gaps between its marks, so its centre is a mean and needn't be a level. Weight in a distant band can pull a mark far out, and the centre too.", "The shares of the highest filled and the lowest empty state are means over any states that are degenerate with them. Those within 0.3 eV can differ, since a flatter band nearby can outweigh that state.", "These states are calculated without spin–orbit coupling, which would split Pb 6p.", "The remaining notes are on the crystal's structure and ground state.", "The gap in r²SCAN is typically 20 to 30% too narrow, by our tests."], "caution": "Some of these results are doubtful; see the notes after them.", "structure": {"cell": {"a": 17.522, "b": 5.929, "c": 10.601, "beta": 90.34}, "sites": [["K", "4e", 0.0362, 0.0178, 0.3605], ["Na", "4e", 0.0793, 0.0586, 0.0703], ["Na", "4e", 0.2059, 0.0978, 0.4092], ["Na", "4e", 0.2461, 0.6432, 0.542], ["Na", "4e", 0.3055, 0.1799, 0.6672], ["Na", "4e", 0.3218, 0.7148, 0.7944], ["Na", "4e", 0.3641, 0.1662, 0.9209], ["Na", "4e", 0.4711, 0.1696, 0.1865], ["Pb", "4e", 0.1425, 0.5664, 0.2492], ["Pb", "4e", 0.4225, 0.686, 0.0593], ["O", "4e", 0.0469, 0.516, 0.3611], ["O", "4e", 0.1182, 0.0654, 0.5717], ["O", "4e", 0.1665, 0.5916, 0.7215], ["O", "4e", 0.2401, 0.0449, 0.8452], ["O", "4e", 0.3191, 0.5287, 0.9852], ["O", "4e", 0.3613, 0.5117, 0.6191], ["O", "4e", 0.4165, 0.5123, 0.242]], "relaxed_in": "r²SCAN", "starting_structure": "a calculated one from the Materials Project"}, "values": {"filled_shells": {"K 3p": {"electrons_per_atom": 5.9, "centre_eV": -13.17, "lower_mark_eV": -13.4, "upper_mark_eV": -13.0}, "Pb 6s": {"electrons_per_atom": 1.2, "centre_eV": -6.87, "lower_mark_eV": -7.2, "upper_mark_eV": -3.3}, "Pb 6p": {"electrons_per_atom": 1.3, "centre_eV": -2.65, "lower_mark_eV": -3.4, "upper_mark_eV": -1.0}, "O 2p": {"electrons_per_atom": 5.2, "centre_eV": -1.77, "lower_mark_eV": -3.4, "upper_mark_eV": -0.9}}, "shares_within_0.3_eV_of_the_valence_band_top_percent": {"O 2p": 63, "Pb 6s": 16, "Pb 6p": 14, "the rest": 7}, "shares_within_0.3_eV_of_the_conduction_band_bottom_percent": {"O 2p": 43, "Pb 6s": 15, "Pb 6p": 1, "the rest": 40}, "shares_of_the_highest_filled_state_percent": {"O 2p": 60, "Pb 6s": 19, "Pb 6p": 15, "the rest": 6}, "shares_of_the_lowest_empty_state_percent": {"O 2p": 40, "Pb 6s": 14, "Pb 6p": 1, "the rest": 45}}, "ground_state": {"method": "r²SCAN", "program": "our DFT code", "energy_above_hull_meV_per_atom": 2, "magnetic_order": "none"}, "notes_on_the_results": {"notes": ["The highest energy at which K 3p holds most of the states is −12.97 eV, and the next band begins 5.75 eV above that.", "The rest of the states lies in shells that aren't named, such as most elements' outer s, or in no orbital, as between the atoms. At the conduction-band bottom it is so large that the named shells are a poor description. Most metals' empty p shells aren't projected on, so their neighbours' counts and shares take in part of that weight."]}, "run_times": {"this_property": ["Our DFT code, r²SCAN single point with density of states (68 atoms, 45 k-points, 240-point k-mesh for the density of states): 16 min on 16 vCPUs (Intel Xeon)."]}}